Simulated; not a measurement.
{"formula": "Sr3V2O8", "space_group": "R-3m", "property": "band gap", "method": {"name": "HSE06, without phonons or spin–orbit coupling, but for the values that name the coupling", "program": "dft", "known_error": "In our tests on 35 oxides of early transition metals to which it gave over 4 eV, HSE06's gap was always wider than the measured one, mostly an edge of absorption, by 1.0 eV on average."}, "notes": ["HSE06's band edges were sought on its k-mesh, at points where the ground state's bands lie at or near their edges, and where its own levels pointed to a narrower gap. So a place that symmetry doesn't fix is usually taken from those bands, and is only rough.", "Coordinates of k are in the reciprocal axes of the conventional cell."], "structure": {"cell": {"a": 5.609, "c": 20.119}, "sites": [["Sr", "3a", 0, 0, 0], ["Sr", "6c", 0, 0, 0.202], ["V", "6c", 0, 0, 0.4061], ["O", "6c", 0, 0, 0.3219], ["O", "18h", 0.1659, 0.8341, 0.5652]], "relaxed_in": "r²SCAN", "starting_structure": "a calculated one from the Open Quantum Materials Database"}, "values": {"band_gap_eV": 5.29, "gap_type": "indirect", "valence_top_at": "Γ", "conduction_bottom_at": "zone-boundary point k = (0.5, 0, 0.5)", "least_direct_gap_eV": 5.47, "least_direct_gap_at": "near k = (0.37, 0, 1.12)", "band_gap_with_spin_orbit_eV": 5.28}, "measured": ["Measured: band gap 3.75 eV (powder, UV-vis diffuse reflectance).", "Measured: band gap 3.45 eV (powder, 295 K, UV-visible diffuse reflectance).", "Measured: optical gap 3.85 eV (rhombohedral, fundamental absorption boundary, optical absorption)."], "ground_state": {"method": "r²SCAN", "program": "dft", "energy_above_hull_meV_per_atom": 0, "band_gap_eV": 4.1, "magnetic_order": "none"}, "notes_on_the_results": {"notes": ["The gap with spin–orbit coupling is HSE06's, less the 0.01 eV that the coupling takes from the gap in r²SCAN on this structure.", "The remaining notes are on the crystal's structure and ground state.", "The crystal's relaxation began in space group C2 with 13 atoms in the primitive cell, and ended within 0.03 Å of the higher symmetry of space group R-3m."]}, "run_times": {"this_property": ["HSE06 single point with band energies (13 atoms, 30 k-points, bands at 4 k-points): 58 s on 16 vCPUs (AMD EPYC).", "r²SCAN+SOC single point with band energies (13 atoms, 48 k-points, with a search for the band edges over many further k-points): 2.3 min on 16 vCPUs (AMD EPYC).", "Together these used 52 vCPU-minutes.", "Of these, the runs added for a study of the band edges with spin–orbit coupling (methods run: r²SCAN+SOC) used 37 vCPU-minutes.", "A calculation may also rest on runs that weren't added for it."]}}